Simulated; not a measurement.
{"formula": "Pd2SnSb", "space_group": "Pmma", "property": "Mössbauer parameters", "of": {"nucleus": "121Sb"}, "method": {"name": "r²SCAN", "program": "dft", "known_error": "In our tests its isomer shifts missed 16 measured ones by 0.5 mm/s on average, and its quadrupole couplings missed 83 measured ones of various elements, three of them Sb's, by 10% in the median."}, "notes": ["The parameters are for atoms at rest. Velocities are for the γ ray of 37.13 keV. The coupling is eQVzz, for the ground level's tabulated quadrupole moment Q of −543 mb (Stone, IAEA, INDC(NDS)-0833, 2021).", "The isomer shift is against InSb, from the density at the nucleus by a straight line that is fitted to the measured shifts of 16 sites. In our tests that line put InSb itself at +0.47 mm/s, and not at zero. How well it ranks similar crystals hasn't been tested.", "Spin–orbit coupling is left out, which can move the gradients at and beside Sn and Sb. In our tests it moved some heavy elements' by next to nothing, and Bi's in Bi₂Se₃ by over half.", "Where the asymmetry is near 1, the signs and Vzz's axis say little."], "caution": "Some of these results are doubtful; see the notes after them.", "structure": {"cell": {"a": 5.692, "b": 4.076, "c": 7.005}, "sites": [["Pd", "2a", 0, 0, 0], ["Pd", "2d", 0, 0.5, 0.5], ["Sn", "2e", 0.25, 0, 0.3365], ["Sb", "2f", 0.25, 0.5, 0.8325]], "relaxed_in": "r²SCAN", "starting_structure": "a calculated one from the Open Quantum Materials Database"}, "values": {"sites": {"Sb": {"isomer_shift_mm_per_s": -0.09, "quadrupole_coupling_mm_per_s": 1.09, "Vzz_1e21_V_per_m2": -2.48, "asymmetry": 0.86, "Vzz_axis": "along b"}}}, "ground_state": {"method": "r²SCAN", "program": "dft", "energy_above_hull_meV_per_atom": 0, "magnetic_order": "none"}, "notes_on_the_results": {"notes": ["At Sb, a coarser mesh of k-points changes the quadrupole coupling by 0.10 mm/s.", "By Löwdin's projections, Sb's valence shell holds 1.66 s and 3.28 p electrons, of which the p orbital along the axis of Vzz holds 1.10 electrons, and the two across it 1.09 each on average. These counts move charge from anions to cations, so they compare only between sites with like neighbours, and to about 0.03 electron. In our tests an imbalance of under 0.2 electron followed the gradient poorly. In a few test crystals an s electron was worth about −19 mm/s of shift, and a p electron +1.", "The remaining notes are on the crystal's structure and ground state.", "The crystal's relaxation began in space group Pmc2_1 with 8 atoms in the primitive cell, and ended within 0.03 Å of the higher symmetry of space group Pmma."]}, "run_times": {"this_property": ["r²SCAN single point with electric field gradients, 2 runs (8 atoms): 29 s (1,176 k-points) and 56 s (2,448 k-points) on 16 vCPUs (Intel Xeon).", "r²SCAN single point (8 atoms, 540 k-points): 80 s on 4 vCPUs (Intel Xeon).", "Together these used 28 vCPU-minutes."]}}